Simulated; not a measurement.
{"formula": "Au2In2SeS3", "space_group": "C2", "property": "refractive index and optical absorption", "method": {"name": "r²SCAN+rVV10 by independent particles, moved to HSE06's gap, without excitons, local fields, phonons or spin–orbit coupling", "program": "dft", "known_error": "In our tests on 54 crystals with direct gaps over 1.2 eV, it missed the refractive index measured below the gap by 3% on average, while Abbe numbers were about a quarter too high, and absorption near the edge was often only half the measured."}, "notes": ["If p, d or f levels of Au form a band edge, spin–orbit coupling mixes them, which can brighten a weak or forbidden transition, though not one that parity forbids, and can shrink the spread between polarisations.", "The onsets share the error of HSE06's gap. In our tests on 150 semiconductors to which it gave 1 to 4 eV, HSE06 missed the measured gap by 0.3 eV on average, and was up to about 1 eV too narrow in ionic ones.", "The remaining notes are on the crystal's structure and ground state.", "The gap in r²SCAN+rVV10 is typically 20 to 30% too narrow, by our tests."], "caution": "Some of these results are doubtful; see the notes after them.", "structure": {"cell": {"a": 12.484, "b": 5.946, "c": 5.849, "beta": 114.72}, "sites": [["Au", "4c", 0.1312, 0, 0.9059], ["In", "4c", 0.1256, 0.3712, 0.3599], ["Se", "2a", 0, 0.6356, 0], ["S", "2b", 0, 0.1223, 0.5], ["S", "4c", 0.2278, 0.6382, 0.7169]], "relaxed_in": "r²SCAN+rVV10", "starting_structure": "a calculated one from the Open Quantum Materials Database"}, "values": {"refractive_index_at_long_wavelengths": 2.79, "electronic_permittivity": 7.77, "refractive_index_at_589_nm": 3.26, "refractive_index_at_589_nm_by_polarisation": {"at 16° from a": 2.94, "along b": 3.25, "at 41° from c": 3.56}, "birefringence_at_long_wavelengths": 0.387, "birefringence_at_589_nm": 0.622, "abbe_number": null, "onset_of_direct_absorption_at_1_per_μm_eV": 1.83, "onset_above_band_gap_eV": 0.16, "onset_of_direct_absorption_at_10_per_μm_eV": 2.48, "direct_absorption_at_589_nm_per_μm": 5.1, "efficiency_of_an_ideal_solar_cell_0.5_μm_thick_by_direct_absorption_percent": 24.4}, "ground_state": {"method": "r²SCAN+rVV10", "program": "dft", "energy_above_hull_meV_per_atom": 128, "magnetic_order": "none"}, "notes_on_the_results": {"notes": ["Every transition is moved up by 0.50 eV, which makes the least direct gap 1.73 eV, as in HSE06. The band gap in HSE06 is 1.67 eV, and without phonons nothing is absorbed between the two.", "The transition across r²SCAN+rVV10's least direct gap, at Γ, is weak: its Kane energy 2|p|²/m is 0.91 eV, as a mean over polarisations. The first transition at that point whose mean Kane energy is 1 eV or more lies 0.16 eV higher.", "Some polarisation reaches 1 per μm at 1.74 eV, and at 1.91 eV all of them do, a spread of 0.17 eV. The first polarisation lies at 24° from c and the last along b, 90° apart.", "Up to 9 eV, the mean ε₂, smoothed by 0.1 eV, has peaks of 7.7 at 3.6 eV, 8.5 at 5.0 eV and 7.7 at 7.2 eV.", "Light of 589 nm lies above the direct gap, so the index there is the real part of a complex one, which we haven't tested and which can change fast with the wavelength. The mean index rises by 0.1273 from 656 to 486 nm, for an Abbe number of 17.7, which doesn't count, since the crystal absorbs at or near those wavelengths.", "Sunlight (AM1.5G) offers 23.5 mA/cm² above the band gap of 1.67 eV, of which a film 500 nm thick on a mirror, with no reflection at its front, absorbs 19.5 by direct transitions. With only the radiative loss of a perfect absorber with that gap, a film's efficiency would be 24.4%.", "Spin–orbit coupling, which is left out, narrows the band gap by 0.09 eV, but hardly changes the least direct one.", "The remaining notes are on the crystal's structure and ground state.", "The crystal's relaxation moved far from the starting structure.", "Started from a learned potential's guess instead, DFT relaxes the crystal into another form, with space group C2 and 24.43 Å³ per atom, which is 34 meV per atom lower, and which the energy above the hull doesn't count."]}, "run_times": {"this_property": ["HSE06 single point with band energies (8 atoms, 75 k-points, bands at 8 k-points): 25 s on 16 vCPUs (AMD EPYC).", "r²SCAN+rVV10 single point with independent-particle optics (8 atoms, 96 k-points, 48-point k-mesh for the optics, 86 bands, k·p interpolation between the k-points): 55 s on 4 vCPUs (AMD EPYC).", "r²SCAN+rVV10 single point with independent-particle optics (8 atoms, 96 k-points, 1 k-point for the optics, 13 empty bands): 39 s on 4 vCPUs (AMD EPYC).", "Together these used 13 vCPU-minutes."]}}